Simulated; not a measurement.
{"formula": "Cs2CO3", "space_group": "P2_1/c", "property": "lattice thermal conductivity", "of": {"temperature_K": 600}, "method": {"name": "the phonons' Boltzmann equation with three-phonon, four-phonon and isotope scattering, and wave-like tunnelling between branches, on forces from r²SCAN", "program": "The DFT code, phono3py 4.13 and FourPhonon 1.3, with our own scripts for the force constants", "known_error": "In our tests near 300 K, some in PBEsol, crystals that were too anharmonic for this method or had imaginary modes came out at 0.3 to 4 times the measured value."}, "notes": ["The crystal is taken as perfectly ordered, and any mixing of its elements on one kind of site, as in a solid solution, would usually lower the conductivity, and greatly if their masses differ widely.", "An element's sites are numbered in the order in which the structure lists them.", "Wavevectors q are in the reciprocal axes of the conventional cell.", "The remaining notes are on the crystal's structure and ground state.", "The gap in r²SCAN is typically 20 to 30% too narrow, by our tests."], "caution": "Some of these results are doubtful; see the notes after them.", "structure": {"cell": {"a": 6.105, "b": 10.106, "c": 8.301, "beta": 97.15}, "sites": [["Cs", "4e", 0.2453, 0.1976, 0.4857], ["Cs", "4e", 0.2528, 0.5886, 0.3324], ["C", "4e", 0.2675, 0.5708, 0.7389], ["O", "4e", 0.1331, 0.606, 0.8395], ["O", "4e", 0.2458, 0.044, 0.1688], ["O", "4e", 0.4252, 0.6487, 0.7073]], "relaxed_in": "r²SCAN", "starting_structure": "a calculated one from the Materials Project"}, "values": {"conductivity_W_per_m_K": null}, "ground_state": {"method": "r²SCAN", "program": "dft", "energy_above_hull_meV_per_atom": 0, "magnetic_order": "none"}, "notes_on_the_results": {"notes": ["The conductivity isn't settled, since at 600 K the calculated widths of its phonons are on average 87.7% of their frequencies, counting none as over 100%, and we trust this perturbation theory only up to 8%. Without four-phonon scattering, whose calculated rates are unsure once they are so high, the mean width would be 28.4%. The fitted force constants give no imaginary phonon.", "The mesh of phonons is too coarse for it. The solution itself came to 1.04 W/(m K), as a mean over directions. That and the figures below may be far off, and count as no values. In our tests, crystals that were too anharmonic mostly came out at 0.4 to 0.9 times their measured conductivities, but CuI at 4 times. The force constants were fitted to the forces in 70 randomly displaced supercells, with Born charges found by perturbation theory with r²SCAN.", "By direction, the solution came to 1.20 W/(m K) along a, 1.19 along b and 0.89 along c, and its principal values are 0.26, 1.19 and 1.66. The lowest lies 35° from the normal to a and b.", "The heat capacity is 1.71 MJ/(m³ K). In displacements as large as classical thermal motion's, the cubic forces are 22% of the harmonic ones. The strongest bonds set that figure, which says little of a loosely held atom. Over all the modes, most of which carry little heat, the phonons' widths are on average 87.7% of their frequencies, and would be 28.4% without four-phonon scattering. Four-phonon collisions make 95% of the scattering of those that carry the heat.", "Half of the heat is carried by phonons below 24 cm⁻¹, and nine tenths below 680, in a spectrum that reaches 1455 and whose widest gap runs from 201 to 671. Half is carried by free paths of over 0.05 nm, in modes that hold 0.63% of the heat capacity. Half is carried by phonons that are faster than 1.2 km/s, and half by those that live longer than 0.05 ps. These medians follow whichever modes still carry the heat, so more scattering can raise them. Those figures are of the mean over directions. In the worst one, half of the heat is carried by modes that hold 0.52% of the heat capacity, and the carriers' velocities have a median component that way of 0.78 km/s, and their lifetimes a median of 0.04 ps. In the best, those are 1.1%, 0.75 km/s and 0.03 ps.", "By frequency, in steps of 200 cm⁻¹ from zero, the shares of the heat are 88, 0, 0, 7, 0, 0 and 2%, with 4% above 1400. By branch, counted from the lowest at each wavevector, the first 6 carry 21, 24, 11, 1, 1 and 1%, and the other 66 together 42%.", "These are the 8 modes with the largest shares of the heat on this mesh of 225 wavevectors, each with its number of equivalent wavevectors, its frequency, speed and lifetime, and their joint share: branch 1 at q = (0, 1/5, 0), ×2, 8 cm⁻¹, 1.2 km/s, 0.83 ps, 10.8%; branch 2 at q = (0, 1/5, 0), ×2, 13 cm⁻¹, 1.9 km/s, 0.18 ps, 5.6%; branch 2 at q = (1/9, 0, 0), ×2, 10 cm⁻¹, 1.5 km/s, 0.31 ps, 5.4%; branch 3 at q = (0, 2/5, 0), ×2, 25 cm⁻¹, 1.7 km/s, 0.22 ps, 3.9%; branch 2 at q = (1/9, 1/5, 0), ×4, 16 cm⁻¹, 1.7 km/s, 0.06 ps, 2.3%; branch 1 at q = (1/9, 1/5, 0), ×4, 13 cm⁻¹, 1.3 km/s, 0.09 ps, 2.2%; branch 2 at q = (0, 0, 1/5), ×2, 12 cm⁻¹, 1.5 km/s, 0.09 ps, 2.2%; branch 3 at q = (0, 1/5, 0), ×2, 21 cm⁻¹, 3.1 km/s, 0.03 ps, 2.1%. The modes nearest Γ also stand for the longer waves that the mesh misses, so their shares, and those of the lowest frequencies, depend on the mesh. The four-phonon rates are sampled at random, so the lifetime and share of a mode that is scattered mostly that way can be far off.", "It would be 7% higher without four-phonon scattering, the same with one isotope of each element, and the same by relaxation times, which treat every collision as resisting the flow. Tunnelling between modes gives 100% of it, or 1.0 W/(m K), which is left out of the shares of the heat above. In grains of 100 nm, whose walls scatter every phonon, it is 1.04 W/(m K), or 100% as much. That includes 1.0 W/(m K) of tunnelling, which was calculated again with the walls' scattering added to the modes' widths. Of the heat in those grains, tunnelling aside, half is carried below 25 cm⁻¹ and nine tenths below 680, and the lowest three branches carry 56%. With tunnelling, the conductivity within such a grain is 1.20 W/(m K) along a, 1.19 along b and 0.89 along c. Tunnelling isn't calculated again for the mean values without four-phonon scattering and with one isotope of each element, but is held at 1.0 W/(m K).", "By the fitted force constants, the lowest optical mode at Γ is 31 cm⁻¹, with 84% of its kinetic energy on Cs (73% on Cs1 and 10% on Cs2) and 15% on O (12% on O1); and the lowest mode of the waves that double the cell, at q = (1/2, 0, 1/2), is 19 cm⁻¹, with 85% of its kinetic energy on Cs (50% on Cs1 and 35% on Cs2) and 13% on O. Under 40 cm⁻¹ the fit can be off by tens of cm⁻¹, and can hide a weak instability. A mode can be low because its atoms are heavy, so these shares needn't show which atom is held most loosely.", "At 600 K its phonons are strongly damped. Heat then also shifts their frequencies, which is left out, and can change the value by a third or more. The widths and the four-phonon share may be too high, and the conductivity too low, since the crystal has stiff bonds, with phonons up to 1455 cm⁻¹, and where such bonds swing, as in a molecular ion, this method can overstate four-phonon scattering.", "A separate calculation of its harmonic spectrum, by frozen waves, found no imaginary mode at its own wavevectors."]}, "run_times": {"this_property": ["Drawing of randomly displaced supercells: 2 s on 4 vCPUs (AMD EPYC).", "r²SCAN single point, 66 runs: from 10 s (120 atoms, 1 k-point) to 31 s (120 atoms, 4 k-points) on 16 vCPUs (AMD EPYC), summing to 18 min.", "r²SCAN single point, 8 runs (72 atoms, 2 k-points): 19 to 27 s each on 4 vCPUs (AMD EPYC), summing to 3.4 min.", "r²SCAN DFPT permittivity and Born charges with their ground state (24 atoms, 24 k-points, further k-points of its own for the field's response): 29 s on 16 vCPUs (Intel Xeon).", "phono3py and FourPhonon, phonon Boltzmann transport with three-phonon scattering and randomly sampled four-phonon processes, after a fit of force constants to given forces (24 atoms, 225 three-phonon q-points): 6.2 min on 16 vCPUs (AMD EPYC).", "Together these used 6.9 vCPU-hours."]}}